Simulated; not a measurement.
{"formula": "YRh2B2", "space_group": "Fddd", "property": "electric field gradients and quadrupole couplings", "method": {"name": "r²SCAN", "program": "dft", "known_error": "In our tests on 74 crystals, 83 quadrupole couplings of various elements lay typically 10% from the measured ones, and within 25% four times in five, though small ones can be far off."}, "notes": ["The gradients are for atoms at rest. Vzz is the tensor's principal value of largest size. A coupling is the size of eQVzz/h, for the isotope's tabulated quadrupole moment Q (Stone, IAEA, INDC(NDS)-0833, 2021)."], "caution": "Some of these results are doubtful; see the notes after them.", "values": {"sites": {"Y": {"Vzz_1e21_V_per_m2": 6.1, "asymmetry": 0.93}, "Rh": {"Vzz_1e21_V_per_m2": 4.98, "asymmetry": 0.35}, "B": {"Vzz_1e21_V_per_m2": -1.07, "asymmetry": 0.83, "Vzz_axis": "at 19° to its shortest bond (to Rh)", "isotope": "11B", "quadrupole_coupling_size_MHz": 1.05, "highest_NQR_line_MHz": 0.58}}}, "structure": {"origin_choice": 2, "cell": {"a": 6.19, "b": 9.138, "c": 10.078}, "sites": [["Y", "8a", 0.125, 0.125, 0.125], ["Rh", "16g", 0.125, 0.125, 0.4915], ["B", "16f", 0.125, 0.4403, 0.125]], "relaxed_in": "r²SCAN", "starting_structure": "a calculated one from the Open Quantum Materials Database"}, "ground_state": {"method": "r²SCAN", "program": "dft", "energy_above_hull_meV_per_atom": 24, "magnetic_order": "none"}, "notes_on_the_results": {"notes": ["By Löwdin's projections, B's p orbital along the axis of Vzz holds 0.90 electrons, and the two across it 0.83 each on average. These counts move charge from anions to cations, so they compare only between sites with like neighbours, and to about 0.03 electron. In our tests an imbalance of under 0.2 electron followed the gradient poorly.", "At Y and Rh, a coarser mesh of k-points may change the gradient by up to a quarter, or by 0.04 × 10²¹ V/m² where it is small.", "Where the asymmetry is near 1, Vzz's sign and axis say little.", "The remaining notes are on the crystal's structure and ground state.", "Learned potentials relaxed some other structures of this formula and put them higher, and DFT didn't calculate them, so one may still be lower."]}, "run_times": {"this_property": ["r²SCAN single point with electric field gradients, 2 runs (10 atoms): 10 s (1,372 k-points) and 17 s (2,880 k-points) on 16 vCPUs (AMD EPYC).", "r²SCAN single point (10 atoms, 9×9×9 k-mesh): 26 s on 4 vCPUs (AMD EPYC).", "Together these used 8.9 vCPU-minutes."]}}